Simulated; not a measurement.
{"formula": "Co2Si", "space_group": "Pnma", "property": "magnetocrystalline anisotropy and orbital moments", "method": {"name": "r²SCAN with spin–orbit coupling, in the projected form, by second variation, summed by tetrahedra, without the spins' canting", "program": "dft", "known_error": "On 20 ferromagnetic metals in our tests, given their measured structures and orders, it had the measured easy direction for 16 and the anisotropy constant within a factor of two for 10, but another order can reverse its sign. r²SCAN has no unique form for spins that can tilt. On 60 random magnets with small cells, in the DFT code but with smearing, older PAW data and coarser k-meshes, the spin–orbit part in its multicollinear form, which we trust less, differed from the projected form's by a median of 21%, and had the other sign for 6."}, "notes": ["The anisotropy field is 2K/M, the magnetic hardness is √(K/μ₀M²), and the bound on the energy product is for a coercivity as large as that field.", "The anisotropy is for 0 K, and includes the dipolar energy. We haven't tested the orbital moments against measurements.", "An element's sites are numbered as they come in the structure.", "The remaining notes are on the crystal's structure and ground state.", "r²SCAN puts the magnetic metals Cr, Fe and Co too low in energy beside many of their compounds, so one that has been made can seem unstable, most of all where that element is among its competing phases.", "r²SCAN can give a metal moments that are too large, or that the real one lacks, and can choose the wrong order."], "caution": "The crystal's structure or ground state is in some doubt; see the notes after the results.", "structure": {"cell": {"a": 4.853, "b": 3.705, "c": 6.966}, "sites": [["Co", "4c", 0.0353, 0.25, 0.2211], ["Co", "4c", 0.1727, 0.25, 0.5633], ["Si", "4c", 0.2009, 0.25, 0.8961]], "relaxed_in": "r²SCAN", "starting_structure": "a measured one from the Crystallography Open Database"}, "values": {"anisotropy_constant_MJ_per_m3": 0.34, "anisotropy_energy_meV_per_magnetic_atom": 0.033, "easy_axis": "a", "hard_axis": "c", "direction_is_clear_of_the_k_point_error": true, "anisotropy_field_T": 1.5, "magnetic_hardness_parameter": 1.14, "bound_on_the_energy_product_kJ_per_m3": 65, "spin_magnetisation_T": 0.57, "orbital_moments_μB": {"spins along a": {"Co1": 0.045, "Co2": 0.016}, "spins along b": {"Co1": 0.048, "Co2": 0.024}}}, "ground_state": {"method": "r²SCAN", "program": "dft", "energy_above_hull_meV_per_atom": 4, "magnetic_order": "ferromagnetic"}, "notes_on_the_results": {"notes": ["Spin–orbit coupling is added to the collinear state by second variation. In r²SCAN the spin moments within atomic spheres are Co1 1.09, Co2 0.68, Si −0.05 μB.", "The easiest direction is a. Spins along b cost 0.0331 meV per magnetic atom more, and along c, the hardest, 0.0462. The barrier between the first two is K = 0.338 MJ/m³, to within about 0.015 from the k-points and how they are summed.", "In meV per magnetic atom, the energy along b less that along a is made of +0.0315 from spin–orbit coupling in second variation with smearing, −0.0014 from removing the smearing and +0.0029 from the dipolar fields between the atoms (without a sample's shape). Half the change in each element's spin–orbit energy is Co +0.0312, Si −0.0011. That splits what two elements cause together equally between them, and would add up to the first part if second order were exact.", "Orbital moments are means over a site's atoms, projected on orthogonalised (Löwdin) atomic orbitals, in second variation, and positive where parallel to the atom's spin.", "The dipolar part is summed over the spin density of the run without spin–orbit coupling. It leaves out each atom's field on itself, taking an atom to be all the points that lie nearest to it.", "In its projected form, r²SCAN sees the spin density only along the direction that is being tested, so a tilt of the spins away from that direction has no exchange field. Symmetry lets the spins cant when they lie along some of these directions. The projected form leaves out the energy of that canting, which can exceed the whole anisotropy, and reverse its sign.", "The finest k-mesh has 3,200 points. The directions' energies are summed on it by tetrahedra, which have no smearing but converge more slowly with the k-mesh. The density, the spin and orbital moments and the elements' shares have a Gaussian smearing of 0.1 eV. The PAW data and the cutoff, of 561 eV, are the defaults of the DFT code.", "The remaining notes are on the crystal's structure and ground state.", "Learned potentials relaxed some other structures of this formula and put them higher, and DFT didn't calculate them, so one may still be lower."]}, "run_times": {"this_property": ["r²SCAN single point (12 atoms, 400 k-points, spin-polarised): 27 s on 8 vCPUs (Intel Xeon).", "NumPy and SciPy, dipolar sum over the spin density: 6 s on 8 vCPUs (Intel Xeon).", "r²SCAN single point with force-theorem magnetic anisotropy, continued from the converged state (12 atoms, 400 k-points, 3,200-point k-mesh for the non-self-consistent bands, spin-polarised): 3.8 min on 8 vCPUs (Intel Xeon).", "Together these used 35 vCPU-minutes."]}}